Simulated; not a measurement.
{"formula": "Na3PSe4", "space_group": "I-43m", "property": "Raman spectrum", "method": {"name": "harmonic modes at Γ, from force constants, Born charges and Raman tensors by perturbation theory in r²SCAN, with Placzek's formula for a powder's areas at 532 nm and 300 K, off resonance", "program": "The DFT code, with our own scripts for the modes, their symmetries and their areas", "known_error": "In our tests on 40 insulators, half of 110 measured Raman lines were met within 1.4%, and nine in ten within 7%; the line of largest area was the one that is measured strongest in 8 of 10 crystals (whose spectra we took from memory), and no efficiency was set against a measured one."}, "notes": ["Strongest means of largest area. Widths aren't calculated, and a narrow line may stand taller.", "Only a few kinds of bond are examined in naming a mode's motion, so it may also stretch others.", "Stability away from Γ wasn't calculated.", "The remaining notes are on the crystal's structure and ground state.", "The gap in r²SCAN is typically 20 to 30% too narrow, by our tests."], "caution": "Some of these results are doubtful; see the notes after them.", "structure": {"cell": {"a": 7.306}, "sites": [["Na", "6b", 0, 0.5, 0.5], ["P", "2a", 0, 0, 0], ["Se", "8c", 0.1758, 0.1758, 0.1758]], "relaxed_in": "r²SCAN", "starting_structure": "a calculated one from the Materials Project"}, "values": {"lines_allowed_by_symmetry": 6, "strongest_line_cm-1": 225, "strongest_line_percent_of_area": 53, "strongest_line_efficiency_1e-9_per_cm_per_sr": 1600, "total_efficiency_1e-9_per_cm_per_sr": 3000, "lines": [{"frequency_cm-1": 71, "symmetry": "T2", "area_percent_of_strongest": 1, "kinetic_energy_and_motion": "Na 87%"}, {"frequency_cm-1": 129, "symmetry": "E", "area_percent_of_strongest": 5, "kinetic_energy_and_motion": "Se 100%; bends PSe₄ groups"}, {"frequency_cm-1": 147, "symmetry": "T2", "area_percent_of_strongest": 53, "kinetic_energy_and_motion": "Se 62%, Na 32%; bends PSe₄ groups"}, {"frequency_cm-1": 184, "symmetry": "T2", "area_percent_of_strongest": 25, "kinetic_energy_and_motion": "Na 64%, Se 35%"}, {"frequency_cm-1": 225, "symmetry": "A1", "area_percent_of_strongest": 100, "kinetic_energy_and_motion": "Se 100%; stretches P–Se symmetrically"}, {"frequency_cm-1": 411, "symmetry": "T2", "area_percent_of_strongest": 5, "kinetic_energy_and_motion": "P 83%, Se 17%; stretches P–Se antisymmetrically"}], "optical_modes_by_where_symmetry_allows_them": {"Raman": "A1 + E", "Raman and infrared": "4T2", "neither Raman nor infrared": "2T1"}, "mean_electronic_permittivity": 4.71}, "ground_state": {"method": "r²SCAN", "program": "dft", "energy_above_hull_meV_per_atom": 0, "magnetic_order": "none"}, "notes_on_the_results": {"notes": ["In the vibration at 225 cm⁻¹, with the largest move of an atom taken as 0.1 Å, the first-order changes of length include +0.10 Å for P–Se (2.22 Å long).", "With a least direct gap of only 1.53 eV in r²SCAN, the Raman strengths are rough, and in our test a gap of 1.2 eV gave ZnO the wrong strongest line. They grow fast as a gap narrows, so any error in the gap shows in them, and a laser of 2.33 eV that is near the real gap, or above it, gives other strengths, by resonance.", "Polar modes are given at their transverse frequencies, with only the Raman area that is scattered within about 15 cm⁻¹ of those. Their longitudinal and oblique waves scatter at other frequencies, up to 429 cm⁻¹, and are left out of the lines, the total and the shares."]}, "run_times": {"this_property": ["r²SCAN DFPT Γ-point phonons, permittivity and Born charges with their ground state (8 atoms, 5×5×5 k-mesh, further k-points of its own for the field's response): 23 s on 16 vCPUs (AMD EPYC).", "r²SCAN DFPT Raman tensors and χ⁽²⁾ with their ground state (8 atoms, 4×4×4 k-mesh, 6×6×6 k-mesh for the density and further k-points of its own for the field's response): 36 s on 16 vCPUs (AMD EPYC).", "Together these used 16 vCPU-minutes."]}}